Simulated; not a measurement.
{"formula": "CaCuMgF6", "space_group": "C2/c", "property": "relaxed structure and formation energy", "method": {"name": "r²SCAN+U (U = 3 eV on Cu)", "program": "dft", "known_error": "On oxides, oxysalts and halides of mono- and divalent Cu in our tests, each left out of the fit of its elements' energies, it missed measured formation enthalpies by 0.02 eV per atom on average. Its competing phases and elements may have used any of our builds. Put on one zero, their energies agreed within 0.13 meV per atom in nine of ten, but about one magnetic run in fifty ended in another state."}, "notes": ["A learned potential took the relaxation's first steps, and DFT finished it. No distortion of lower symmetry was looked for, except any that an order of spins or orbitals brings, so the crystal may be unstable against one.", "The hull is built from a list of measured and predicted phases of these elements, in the same method. Most of those were relaxed by a learned potential and then loosely by DFT, which in a few left the potential's cell as it was.", "The energies of the metals with a U, and of O₂, F₂ and Cl₂, each have a shift that is fitted to measured formation enthalpies.", "A label such as F1 counts that element's sites, in the structure's order.", "The formation energy is relative to fcc Ca, Cu's fitted energy, hcp Mg and F₂'s fitted energy.", "Our list of phases has no other structure of this formula, so none was compared.", "In our tests on five chlorides and bromides, the gap in r²SCAN with a U was up to 1.5 eV too narrow. We have tested no fluoride, whose gap may be several eV too narrow.", "r²SCAN+U can choose the wrong magnetic order, or give one to a crystal that really has none.", "With a U, an order of the d orbitals can distort a crystal far more than it really does."], "caution": "Some of these results are doubtful; see the notes after them.", "values": {"formation_energy_eV_per_atom": -3.296, "energy_above_hull_meV_per_atom": 46, "band_gap_eV": 2.83, "gap_is_direct": false, "least_direct_gap_eV": 2.86, "density_g_per_cm3": 3.52, "volume_Å3_per_atom": 12.67, "magnetic_order": "ferromagnetic", "kind_of_order_is_decided_in_this_method": false, "net_moment_μB_per_formula_unit": 1.0, "dimensions_of_bonding": 3, "is_polar": false, "nearest_neighbours_Å": {"Cu–F": 1.91, "Mg–F": 1.96, "Ca–F": 2.26}, "neighbours": {"Ca": "6 F (4 at 2.26 and 2 at 2.32 Å) [CaF₆ octahedron]", "Cu": "6 F (2 at 1.91, 2 at 2.07 and 2 at 2.09 Å) [CuF₆ octahedron, angles 80 to 94°]", "Mg": "6 F (2 at 1.96, 2 at 1.97 and 2 at 2.03 Å) [MgF₆ octahedron, angles 83 to 93°]", "F1": "1 Mg at 1.97 Å, 1 Cu at 2.09 Å and 1 Ca at 2.26 Å", "F2": "1 Mg at 1.96 Å, 1 Cu at 2.07 Å and 1 Ca at 2.26 Å", "F3": "1 Cu at 1.91 Å, 1 Mg at 2.03 Å and 1 Ca at 2.32 Å"}, "shortest_distances_of_other_pairs_Å": {"Cu–Mg": 2.99, "Ca–Mg": 3.81, "Ca–Cu": 3.81}, "lowest_mixture_of_other_formulas": [{"formula": "CaCuF4", "space_group": "I4/mcm", "share_of_atoms": 0.667, "formation_energy_eV_per_atom": -3.088, "structure_is_from": "the Materials Project"}, {"formula": "MgF2", "space_group": "P4_2/mnm", "share_of_atoms": 0.333, "formation_energy_eV_per_atom": -3.849, "structure_is_from": "the Materials Project"}], "energy_above_that_mixture_meV_per_atom": 46}, "structure": {"cell": {"a": 5.108, "b": 9.158, "c": 9.752, "beta": 91.2}, "sites": [["Ca", "4a", 0, 0, 0], ["Cu", "4e", 0, 0.3341, 0.25], ["Mg", "4e", 0, 0.6648, 0.25], ["F", "8f", 0.1496, 0.4918, 0.6379], ["F", "8f", 0.1825, 0.1758, 0.134], ["F", "8f", 0.1824, 0.1759, 0.6442]], "relaxed_in": "r²SCAN+U (U = 3 eV on Cu)", "before_relaxation": {"source": "a calculated one from the Alexandria database", "space_group": "P-31c", "cell": {"a": 5.266, "c": 9.851}, "sites": [["Ca", "2b", 0, 0, 0], ["Cu", "2c", "1/3", "2/3", 0.25], ["Mg", "2d", "2/3", "1/3", 0.25], ["F", "12i", 0.006, 0.3561, 0.6383]]}}, "notes_on_the_results": {"notes": ["The lowest orders that were compared lie within 1 meV per magnetic atom of each other, so in this method the crystal would order only below about 10 K, if at all, unless other pairs of spins couple more strongly.", "The crystal's relaxation began in space group P-31c with 18 atoms in the primitive cell, and didn't keep that symmetry.", "Through its 6 F, Ca shares corners with 6 Cu and 6 Mg. Through its 6 F, Cu shares edges with 3 Mg, and corners with 6 Ca. Through its 6 F, Mg shares edges with 3 Cu, and corners with 6 Ca.", "The magnetic order is undecided, since the lowest states are too close to rank with confidence.", "The gap depends on the order: in r²SCAN+U and on the same k-points, another state, with opposed spins and no net moment, has a gap that is 0.05 eV wider.", "Occupations of the d shells' natural orbitals, out of 1 for each spin, with U = 3 eV on Cu: Cu, majority 1.00 × 3, 0.99 × 2 and minority 1.00 × 4, 0.18.", "The electrons with a U may settle in several states, and this is the lowest that a search found in this cell. The orbitals with a U have less symmetry than the starting structure, and the atoms were free to follow.", "The band gap is indirect, from Γ to the zone-boundary point k = (0.5, 0.5, 0). Both edges of the gap belong to the minority spin. The least direct gap within one spin lies at Γ. Here k is in the reciprocal axes of the conventional cell."]}, "run_times": {"relaxation_and_ground_state": ["The learned potential PET-MAD, first guess at the structure, which DFT may not use (18 atoms): 10 s on 4 vCPUs (Intel Xeon).", "r²SCAN+U single point (18 atoms, 48 k-points, spin-polarised): 24 s on 4 vCPUs (AMD EPYC).", "r²SCAN+U search for the lowest filling of the orbitals, 3 runs (18 atoms, 12 k-points, spin-polarised, light settings): 18 s to 2.5 min each on 4 vCPUs (AMD EPYC), summing to 5.0 min.", "r²SCAN+U single point, 15 runs (18 atoms): from 10 s (30 k-points, light settings) to 50 s (48 k-points, spin-polarised) on 4 vCPUs (AMD EPYC), summing to 6.4 min.", "r²SCAN+U single point, 8 runs (36 atoms, spin-polarised, light settings): from 9 s to 19 s (both of those: 16 k-points) on 16 vCPUs (AMD EPYC), summing to 1.8 min.", "r²SCAN+U relaxation, 5 runs (18 atoms, spin-polarised): from 18 s (42 k-points, 8 steps) to 39 s (160 k-points, 2 steps) on 16 vCPUs (AMD EPYC), summing to 2.2 min.", "r²SCAN+U single point with band energies, 2 runs (18 atoms, 160 k-points, spin-polarised): 26 s (bands at 13 k-points) and 28 s (bands at 78 k-points) on 16 vCPUs (AMD EPYC).", "Together these used 2.1 vCPU-hours."]}}